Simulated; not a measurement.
{"formula": "CaLa6Co3", "space_group": "P2_1/m", "property": "a calculation that gave no result", "of": {"calculation": "the spins' linear response", "settings": {"transition": "Curie", "functional": "r2SCAN"}}, "method": {"name": "the spins' linear response, for the crystal as relaxed in r²SCAN", "program": "dft"}, "notes": ["The remaining notes are on the crystal's structure and ground state.", "r²SCAN puts the magnetic metals Cr, Fe and Co too low in energy beside many of their compounds, so one that has been made can seem unstable, most of all where that element is among its competing phases."], "caution": "The crystal's structure or ground state is in some doubt; see the notes after the results.", "structure": {"cell": {"a": 12.795, "b": 3.956, "c": 12.788, "beta": 104.7}, "sites": [["Ca", "2e", 0.1383, 0.25, 0.0339], ["La", "2e", 0.1298, 0.25, 0.5132], ["La", "2e", 0.3122, 0.25, 0.7919], ["La", "2e", 0.5449, 0.25, 0.3928], ["La", "2e", 0.5884, 0.25, 0.9278], ["La", "2e", 0.7436, 0.25, 0.665], ["La", "2e", 0.9669, 0.25, 0.2368], ["Co", "2e", 0.3416, 0.25, 0.4792], ["Co", "2e", 0.5539, 0.25, 0.1536], ["Co", "2e", 0.9689, 0.25, 0.6378]], "relaxed_in": "r²SCAN", "starting_structure": "a calculated one from the Alexandria database"}, "ground_state": {"method": "r²SCAN", "program": "dft", "energy_above_hull_meV_per_atom": 112, "magnetic_order": "ferromagnetic", "kind_of_order_is_decided_in_this_method": false}, "notes_on_the_results": {"notes": ["The calculation in r²SCAN gave no ordering temperature. The response couldn't be completed, as happens where a moment dies on the finer mesh or the state is unstable, so there are no values.", "The remaining notes are on the crystal's structure and ground state.", "The magnetic order is undecided, since a rougher run with opposed spins, which are slight within the atomic spheres, ended near or below parallel spins and wasn't followed up. DFT often gives a metal weak moments that the real one lacks, so this one's may not be real."]}, "run_times": {"this_calculation": ["r²SCAN single point (20 atoms, 36 k-points, spin-polarised, light settings): 25 s on 16 vCPUs (AMD EPYC).", "r²SCAN single point with exchange couplings, stopped by an error (20 atoms, 195 k-points, spin-polarised): 8.6 min on 32 vCPUs (AMD EPYC).", "Together these used 4.7 vCPU-hours."]}}